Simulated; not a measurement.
{"formula": "SrSb2O6", "space_group": "P-31m", "property": "surface energy and band edges", "of": {"face": "(1 0 -1 0)", "termination": "half a plane of SrO2, with Sb at 1.53 Å beneath it as cut"}, "method": {"name": "r²SCAN on a slab, with HSE06 for the band edges that are marked so", "program": "dft", "known_error": "In our tests on ten faces, ionisation energies were on average 0.4 eV off in HSE06 and 0.8 in r²SCAN, and up to 1.1 and 1.7 too low (MgO), and seven faces' affinities 0.3 and 0.4 eV off on average, and up to 0.9 and 1.2; the surface energy is untested."}, "notes": ["The band edges are the crystal's own, and leave out the face's states in the gap.", "The cut leaves half of one plane on each side, and a face that ends in a whole plane can have very different values.", "The cut breaks 7.0 Sb–O (1.99 Å) and 7.0 Sr–O (2.55 Å) bonds per nm², for the two new faces together.", "The slab is bare and stoichiometric. A learned potential (PET-OMat) chose its cut and starting positions, from which r²SCAN relaxed it, with its middle held. A reconstruction may have been missed.", "The values leave out spin–orbit coupling.", "The remaining notes are on the crystal's structure and ground state.", "The gap in r²SCAN is typically 20 to 30% too narrow, by our tests."], "values": {"surface_energy_J_per_m2": 1.33, "ionisation_energy_eV": 7.07, "electron_affinity_eV": 3.34, "ionisation_energy_hse06_eV": 7.91, "electron_affinity_hse06_eV": 3.09, "gap_at_face_eV": 2.86, "filled_surface_states_above_valence_top_eV": 0.74, "empty_surface_states_below_conduction_bottom_eV": 0.13, "tensile_surface_stress_averaged_over_directions_N_per_m": 0.2, "outer_atoms_move_out_from_slab_middle_A": {"O": 0.0, "Sr": -0.14}}, "structure": {"cell": {"a": 5.291, "c": 5.397}, "sites": [["Sr", "1a", 0, 0, 0], ["Sb", "2d", "1/3", "2/3", 0.5], ["O", "6k", 0.3771, 0, 0.2951]], "relaxed_in": "r²SCAN", "starting_structure": "a measured one from the Crystallography Open Database", "slab": {"atoms": 90, "thickness_A": 22.9, "surface_cell": {"a": 5.29, "b": 10.79, "gamma": 90.0}}}, "ground_state": {"method": "r²SCAN", "program": "dft", "energy_above_hull_meV_per_atom": 0, "magnetic_order": "none"}, "run_times": {"this_property": ["The learned potential PET-OMat, first guess at the structure, which DFT may not use (9 atoms): 9 s on 4 vCPUs (AMD EPYC).", "The learned potential PET-OMat, screening and relaxations of candidate slabs, 3 runs (at most 128 atoms): from 62 s (1 face) to 8.9 min (12 faces) on 16 vCPUs (AMD EPYC), summing to 11 min.", "r²SCAN relaxation in a fixed cell, 6 runs (cell with vacuum): from 16 s (27 atoms, 12 k-points, 5 steps) to 45 s (90 atoms, 8 k-points, 4 steps) on 16 vCPUs (AMD EPYC), summing to 2.9 min.", "r²SCAN single point, 8 runs (cell with vacuum): from 7 s (27 atoms, 12 k-points) to 34 s (90 atoms, 8 k-points) on 16 vCPUs (AMD EPYC), summing to 2.6 min.", "r²SCAN single point (27 atoms, 6 k-points, cell with vacuum): 21 s on 4 vCPUs (AMD EPYC).", "r²SCAN single point, 3 runs: from 5 s (9 atoms, 84 k-points) to 26 s (18 atoms, 48 k-points) on 4 vCPUs, summing to 41 s.", "r²SCAN single point with band energies, 3 runs (cell with vacuum): from 39 s (45 atoms, 12 k-points, bands at 29 k-points) to 73 s (90 atoms, 8 k-points, bands at 22 k-points) on 16 vCPUs (AMD EPYC), summing to 2.8 min.", "r²SCAN single point with band energies (9 atoms, 4×4×4 k-mesh, bands at 1 k-point): 7 s on 4 vCPUs (AMD EPYC).", "HSE06 single point with band energies (9 atoms, 4×4×4 k-mesh, bands at 1 k-point): 9 s on 16 vCPUs (AMD EPYC 9R45).", "HSE06 single point, 3 runs (6 k-points, cell with vacuum): from 31 s (27 atoms) to 99 s (54 atoms) on 16 vCPUs (AMD EPYC), summing to 3.6 min.", "Together these used 6.3 vCPU-hours.", "These runs were for 3 cuts of its faces together."]}}